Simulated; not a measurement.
{"formula": "Cs5RbBi2", "space_group": "P-6m2", "property": "band gap", "method": {"name": "HSE06, without phonons or spin–orbit coupling, but for the values that name the coupling", "program": "dft", "known_error": "In our tests on 27 semiconductors to which it gave under 1 eV, HSE06 missed the measured gap by 0.2 eV on average."}, "notes": ["The change that spin–orbit coupling makes to the gap is from HSE06 made self-consistent with it.", "In our tests on 16 gaps under 4 eV, HSE06 with the coupling was 0.2 eV narrower than measured on average, and it can be 1 eV narrower in an ionic crystal."], "caution": "Some of these results are doubtful; see the notes after them.", "structure": {"cell": {"a": 6.565, "c": 11.833}, "sites": [["Cs", "1a", 0, 0, 0], ["Cs", "2h", "1/3", "2/3", 0.3336], ["Cs", "2i", "2/3", "1/3", 0.1651], ["Rb", "1b", 0, 0, 0.5], ["Bi", "1c", "1/3", "2/3", 0], ["Bi", "1f", "2/3", "1/3", 0.5]], "relaxed_in": "r²SCAN+rVV10", "starting_structure": "a calculated one from the Open Quantum Materials Database"}, "values": {"band_gap_eV": 0.3, "gap_type": "indirect", "valence_top_at": "M", "conduction_bottom_at": "Γ", "least_direct_gap_eV": 0.57, "least_direct_gap_at": "Γ", "band_gap_with_spin_orbit_eV": 0.0}, "ground_state": {"method": "r²SCAN+rVV10", "program": "dft", "energy_above_hull_meV_per_atom": 21, "band_gap_eV": 0.1, "band_gap_with_spin_orbit_eV": 0.0, "magnetic_order": "none"}, "notes_on_the_results": {"notes": ["With the coupling, any gap is under 0.05 eV.", "The remaining notes are on the crystal's structure and ground state.", "Spin–orbit coupling takes the ground state's density of states at the Fermi level from 0.00 to 0.21 per eV per atom."]}, "run_times": {"this_property": ["HSE06 single point with band energies, 6 runs (8 atoms): from 12 s (18 k-points, bands at 2 k-points) to 40 s (18 k-points, bands at 3 k-points) on 16 vCPUs, summing to 2.5 min.", "HSE06+SOC single point with band energies (8 atoms, 32 k-points, bands at 1 k-point): 2.6 min on 32 vCPUs (Intel Xeon).", "Together these used 2.0 vCPU-hours."]}}